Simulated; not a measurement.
{"material": "amorphous Si₆₀Sr₂₄Ca₁₆ oxide", "nominal_atomic_percent": {"Ca": 6.15, "O": 61.54, "Si": 23.08, "Sr": 9.23}, "how_its_cells_were_made": "The learned potential PET-MAD-S 1.6 cooled 6 melts of about 100 atoms (starting temperature 3600 to 4100 K) at 78 to 90 K/ps, with its pressure corrected to DFT's, to 45% of their starting temperature, and then to 300 K in a few ps. VASP, in r²SCAN+rVV10 without spin, then relaxed each glass's atoms and volume at 0 K. Springs kept the hot anions from pairing. So fast a quench leaves more disorder than a real glass has, and the composition may really crystallise or unmix.", "cell": "Number 3 of 6. One cell's values scatter about the glass's.", "atoms_in_the_cell": {"Ca": 6, "O": 61, "Si": 23, "Sr": 9}, "structure": {"method": "A learned potential's quench, last relaxed in r²SCAN+rVV10 by our DFT code.", "cubic_cell_side_angstrom": 11.212, "positions_angstrom": {"Ca": [[6.78, 6.88, 10.2], [2.47, 11.0, 10.1], [4.27, 8.15, 1.18], [0.59, 2.08, 0.33], [6.28, 3.0, 1.98], [0.01, 7.53, 2.42]], "O": [[8.72, 3.33, 1.96], [10.18, 4.9, 9.1], [10.69, 5.17, 1.54], [7.04, 0.23, 1.81], [5.3, 4.29, 8.75], [1.39, 4.15, 11.02], [0.32, 3.99, 4.58], [0.48, 10.89, 11.16], [4.96, 7.13, 5.57], [0.49, 1.8, 7.29], [3.42, 7.47, 7.88], [6.22, 9.95, 5.98], [7.34, 5.96, 8.22], [6.42, 10.34, 10.67], [8.9, 0.11, 4.42], [0.42, 6.78, 11.16], [10.8, 8.8, 9.69], [0.67, 6.75, 8.52], [4.51, 7.21, 10.39], [9.78, 2.62, 10.46], [4.54, 10.72, 1.09], [10.67, 5.4, 6.61], [6.66, 8.61, 8.69], [1.97, 9.18, 4.8], [4.64, 3.11, 5.33], [2.0, 1.93, 9.45], [10.5, 0.04, 8.79], [2.1, 5.9, 1.62], [8.35, 11.11, 7.04], [10.83, 10.85, 6.19], [6.66, 7.55, 3.67], [2.64, 4.1, 3.3], [4.61, 1.62, 2.65], [8.97, 8.34, 2.34], [6.78, 4.05, 6.53], [2.16, 2.1, 4.76], [4.23, 6.37, 3.04], [1.84, 5.96, 5.75], [10.95, 6.64, 4.34], [2.74, 1.33, 0.7], [9.23, 8.91, 5.77], [7.02, 2.91, 4.13], [5.88, 1.68, 11.15], [8.55, 4.97, 11.07], [4.46, 4.43, 1.35], [6.59, 7.69, 1.1], [1.66, 10.54, 7.85], [4.06, 0.5, 5.66], [1.35, 4.21, 8.11], [0.52, 2.34, 2.64], [2.8, 10.97, 3.0], [6.53, 1.45, 6.19], [4.34, 8.89, 3.58], [3.05, 2.57, 7.15], [7.89, 3.5, 8.92], [9.11, 10.53, 10.85], [8.19, 5.87, 2.27], [2.09, 8.59, 2.14], [4.25, 9.6, 9.26], [2.17, 8.4, 10.05], [6.07, 0.01, 8.31]], "Si": [[9.06, 4.78, 1.44], [5.89, 9.86, 9.23], [0.12, 5.26, 8.07], [5.04, 7.42, 4.02], [3.63, 8.01, 9.34], [0.72, 7.68, 9.86], [9.28, 10.5, 5.76], [6.25, 2.91, 5.51], [0.42, 5.5, 5.22], [10.54, 10.36, 10.19], [7.63, 7.43, 2.29], [3.48, 1.96, 5.67], [9.15, 3.96, 9.89], [2.66, 9.4, 3.39], [1.43, 3.09, 3.71], [5.99, 0.22, 0.6], [3.4, 5.13, 2.31], [6.73, 11.19, 6.82], [1.69, 2.6, 8.04], [3.56, 0.69, 1.89], [0.35, 0.18, 7.54], [6.77, 4.47, 8.14], [0.89, 5.35, 0.65]], "Sr": [[3.81, 5.32, 6.82], [3.89, 3.24, 10.52], [9.25, 10.66, 2.01], [3.71, 9.51, 6.48], [8.14, 1.04, 9.52], [0.35, 8.26, 6.25], [5.84, 11.15, 3.9], [7.29, 7.65, 6.45], [9.48, 2.56, 4.09]]}}, "density": {"method": "The volume that VASP's r²SCAN+rVV10 gave after the learned potential's quench.", "known_error": "It was 4% from the measured density (root mean square) in 45 oxide glasses and dense films.", "g_per_cm3": 3.12}, "thermal_conductivity": {"method": "Calculated by the harmonic theory of Allen and Feldman, in r²SCAN+rVV10 without spin, by our plane-wave PAW DFT code. That relaxed the cell's atoms again at its volume, to 0.003 eV/Å, and found its force constants by perturbation theory, at 500 eV and Γ. They were interpolated to 4×4×4 wavevectors, with the long-ranged forces of the Born charges. A mode's diffusivity sums its couplings to the others by the heat flux, and we gave that sum's delta function a Gaussian's standard deviation of 1.3 meV, which is four spacings of the lower half of the modes. The modes have Bose–Einstein statistics, and the structure is frozen at every temperature. Anharmonicity, the long free paths of sound waves, any electrons' heat and a film's interfaces are left out.", "known_error": "It usually reads low, and it failed its check on films. For about 55 bulk oxide glasses at room temperature, it gave a median 0.8 of the measured value, and 0.65 to 1.1 for eight in ten. About a quarter of those were measured as diffusivities, which we multiplied by our own heat capacities. For 19 oxide and nitride films the median was 0.8 too, but that range was 0.5 to 1.6, and it predicted the changes between one laboratory's films no better than assuming none. In–Zn and In–Ga–Zn oxides read 0.45 to 0.75, and no oxide of Hf or Zr could be checked. Other temperatures are nearly unchecked, and the cold values can be much lower still, as Si₃N₄'s was at 100 K.", "cautions": ["Some of these results are doubtful; see the notes after them."], "at_300_k_w_per_m_k": 0.679, "along_x_y_and_z_at_300_k_w_per_m_k": [0.716, 0.669, 0.652], "by_temperature_w_per_m_k": {"100 K": 0.387, "150 K": 0.505, "200 K": 0.583, "250 K": 0.638, "300 K": 0.679, "400 K": 0.735, "500 K": 0.771, "600 K": 0.794}, "notes_on_the_results": {"cautions": ["In this cell, some interpolated modes away from Γ are imaginary, and are left out."]}}, "dielectric_response": {"method": "Perturbation theory in r²SCAN+rVV10 by our DFT code, on a shifted 2×2×2 mesh, with the ions' part from the harmonic modes at Γ. One soft mode can dominate that part in a cell.", "known_error": "These weren't themselves checked against measurements. In 356 oxide cells both constants were a median 2% above those of a method in VASP, whose static constant erred by about 25% against measured oxides. That one was 1.6 to 1.8 times too high for five of nine films with much La or Zr, and only 0.4 to 0.6 of the four highest measured constants, those of Nb₂O₅, SrTa₂O₆, LaLuO₃ and a bismuth borate.", "electronic_dielectric_constant": 2.59, "static_dielectric_constant": 7.64, "mean_born_charges_e": {"Ca": 2.34, "O": -1.76, "Si": 3.1, "Sr": 2.43}}, "run_times": ["r²SCAN+rVV10 relaxation, perturbation theory with a field and Allen–Feldman sums in our DFT code (99 atoms): 417 s on 16 vCPUs (AMD EPYC)."]}